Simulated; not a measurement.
{"formula": "TiSe", "space_group": "Pnma", "property": "surface energy and work function", "of": {"face": "(1 0 1)", "termination": "Se, with Ti2Se at 0.77 Å beneath it as cut"}, "method": {"name": "r²SCAN on a slab", "program": "dft", "known_error": "In our r²SCAN tests on four faces of Fe and Ni, work functions were 0.25 to 1.0 eV too low, and Fe's mean surface energy matched measurement; other magnets' are untested."}, "notes": ["The slab was started in the crystal's magnetic order, and no other was tried at the face.", "The surface stress is rough: in our test on one face of a metal, it went from 0.8 to 1.9 N/m with the mesh and the thickness.", "The cut breaks 19.1 Ti–Se (2.66 to 2.79 Å) and 6.4 Ti–Ti (3.30 Å) bonds per nm², for the two new faces together.", "The slab is bare and stoichiometric. A learned potential (PET-OMat) chose its cut and starting positions, from which r²SCAN relaxed it. A reconstruction may have been missed, and no other thickness was tried.", "The remaining notes are on the crystal's structure and ground state.", "A real form can lie above another if it is made at high pressure or temperature. DFT can also misrank two forms, as r²SCAN puts rutile above anatase, and hcp Co above bcc."], "caution": "The crystal's structure or ground state is in some doubt; see the notes after the results.", "structure": {"cell": {"a": 6.44, "b": 3.496, "c": 6.241}, "sites": [["Ti", "4c", 0.0058, 0.25, 0.192], ["Se", "4c", 0.2164, 0.25, 0.5834]], "relaxed_in": "r²SCAN", "starting_structure": "a measured one from the Crystallography Open Database", "slab": {"atoms": 24, "thickness_A": 13.4, "surface_cell": {"a": 3.5, "b": 8.97, "gamma": 90.0}}}, "values": {"surface_energy_J_per_m2": 0.82, "work_function_eV": 3.9, "tensile_surface_stress_averaged_over_directions_N_per_m": 2.0, "outer_atoms_move_out_from_slab_middle_A": {"Se": -0.01}}, "ground_state": {"method": "r²SCAN", "program": "dft", "energy_above_hull_meV_per_atom": 13, "magnetic_order": "antiferromagnetic"}, "notes_on_the_results": {"notes": ["The remaining notes are on the crystal's structure and ground state.", "The crystal lies 13 meV per atom above another structure of this formula, one built by analogy with a form of TiS, in space group P-6m2.", "DFT often gives a metal weak moments that the real one lacks, so this one's may not be real."]}, "run_times": {"this_property": ["The learned potential PET-OMat, first guess at the structure, which DFT may not use (8 atoms): 7 s on 4 vCPUs (Intel Xeon).", "The learned potential PET-OMat, screening and relaxations of candidate slabs, 3 runs (at most 96 atoms): from 29 s (1 face) to 2.5 min (13 faces) on 16 vCPUs (AMD EPYC), summing to 3.9 min.", "r²SCAN relaxation in a fixed cell, with its SCF unconverged, 2 runs (spin-polarised, cell with vacuum): 3.0 min (16 atoms, 66 k-points) and 11 min (24 atoms, 55 k-points, 3 steps) on 16 vCPUs (AMD EPYC).", "r²SCAN relaxation in a fixed cell (24 atoms, 55 k-points, spin-polarised, cell with vacuum, 4 steps): 8.8 min on 32 vCPUs (AMD EPYC).", "r²SCAN relaxation in a fixed cell, 2 runs (16 atoms, 66 k-points, spin-polarised, cell with vacuum): 5.5 min (4 steps) and 25 min (9 steps) on 16 vCPUs (AMD EPYC).", "r²SCAN single point, 6 runs (spin-polarised): from 72 s (16 atoms, 144 k-points, cell with vacuum) to 5.0 min (24 atoms, 112 k-points, cell with vacuum) on 16 vCPUs, summing to 13 min.", "Together these used 21 vCPU-hours.", "These runs were for 3 cuts of its faces together."]}}